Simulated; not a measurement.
{"material": "C2/m Ni₃Sn₄(001) on I4/mmm TiAl₃(001)", "family": "joints between two conductors", "design": {"substrate": "TiAl3", "film": "Ni3Sn4", "fit": 1}, "method": "One abrupt interface between two stoichiometric slabs in vacuum, at 0 K, with the film strained to the substrate. Indices are on the axes of each space group's standard setting. Each crystal was relaxed beforehand in r²SCAN+rVV10 in VASP. The learned potential PET-MAD ranked its faces and endings, and with D3 chose the arrangement, and but for magnetic metals and some other magnets set the film's thinning and inner displacements and each slab's far face, which DFT holds as they are. r²SCAN+rVV10 in our DFT code (PAW, 480 eV, dipole correction) relaxed up to 6 Å on each side of the interface, and the same atoms of each slab alone, for up to three pairs of endings. The values are those of the pair with the highest work of separation less the cost of its two cuts, which is the potential's less what the bare slabs gain in DFT.", "check_against_measurements": {"summary": "The works were compared with published values for 30 pairs. The 6 pairs of solid elements, whose values rest on estimated surface energies, were 0.27 J/m² off (root mean square), but the 24 of a metal on a carbide, nitride or boride, mostly measured as liquid drops and then raised by 28% (the median by which the solid metals' calculated surface energies exceed their liquids' measured surface tensions), were 1.3 J/m² too high on average, and their differences hardly beat predicting none (1.15 against 1.26 J/m²). The work functions of 41 faces, nearly all of elements, were 0.31 eV off, and 0.11 eV too low on average. Works between other compounds, and the distance, are unchecked. About a fifth of the library was added after this comparison: most of its magnets, ordered alloys and semimetals, every crystal of over 24 atoms, and those with Pr, Nd or a noble gas.", "properties": {"work of separation": {"bar": "missed, with an error in a change of 1.18 J/m², against a bar of 0.45 and 1.44 for predicting no change", "least_change_taken_as_resolved": "1.45 J/m²"}, "contact potential": {"bar": "missed, with an error in a change of 0.41 eV, against a bar of 0.30 and 0.82 for predicting no change", "least_change_taken_as_resolved": "0.45 eV"}}}, "warnings": ["Nothing tests how far the two crystals would react in time, or whether this interface could be grown. Other faces, endings or oxygen contents can give very different values."], "substrate": {"formula": "TiAl3", "space_group": "I4/mmm", "lattice_lengths_A": [3.816, 3.816, 8.548], "face": "(001)", "cells_in_the_ending": 1, "outer_planes_before_relaxing": "TiAl, Al₂ at 2.1 Å", "on_the_relaxed_bare_face": "each element's outermost atom lies at a depth of 0.0 Å for Al and 0.1 Å for Ti", "bare_work_function_eV": 4.35}, "film": {"formula": "Ni3Sn4", "space_group": "C2/m", "lattice_lengths_A": [12.135, 4.041, 5.201], "face": "(001)", "cells_in_the_ending": 1, "outer_planes_before_relaxing": "NiSn, Sn at 0.7 Å, Ni at 1.7 Å, Sn at 2.6 Å", "on_the_relaxed_bare_face": "each element's outermost atom lies at a depth of 0.0 Å for Sn and 0.1 Å for Ni", "note": "The lattice lengths are the unstrained crystal's, and the bare levels the strained film's.", "bare_work_function_eV": 4.43}, "fit": "3 cells of Ni₃Sn₄(001) on 5 of TiAl₃(001), with [130] along [120], in 72.8 Å² and 123 atoms; the film is strained by −0.5% and −0.6% in the plane and +0.6% along its normal", "values": {"work_of_separation_J_per_m2": 2.81, "shortest_distance_across_A": 2.34, "contact_potential_eV": 0.08}, "standard_errors": {}, "definitions": {"work_of_separation_J_per_m2": "The energy to part the interface into two relaxed slabs, with the film still strained.", "shortest_distance_across_A": "The shortest distance between an atom of the substrate and one of the film.", "contact_potential_eV": "The film's work function less the substrate's, on the bare faces that join."}, "search": ["the learned potential PET-MAD, with D3's dispersion, relaxed 32 placings of 2 pairs of endings, and has a work of separation of 2.92 J/m² for this one", "TiAl₃ ends, before relaxing and in one cell of its face, in TiAl, Al₂ at 2.1 Å", "Ni₃Sn₄ ends, before relaxing and in one cell of its face, in NiSn, Sn at 0.7 Å, Ni at 1.7 Å, Sn at 2.6 Å"], "other_endings": ["in the same DFT with TiAl₃ ending in Al₂, TiAl at 2.1 Å, which ranks 0.42 J/m² behind: contact potential +0.20 eV and work of separation 2.36 J/m², with a bare work function of 4.23 eV for TiAl₃ and Ni–Al nearest across (its joined cell's furthest atom, of Ni, moved 1.67 Å; less sure, for a rearranged joined cell)"], "bonding": "shortest distance across 2.34 Å (Ni–Al, the film's atom first); contacts within 1.17 times their covalent radii and 0.7 Å of both atoms' shortest: Ni–Al 5.5 per nm² at 2.34–2.82 Å, Sn–Ti 11.0 per nm² at 2.63–3.25 Å, Ni–Ti 5.5 per nm² at 2.69–2.92 Å, Sn–Al 5.5 per nm² at 2.79–3.02 Å", "structure": {"cell_A": [[3.816, 7.631, 0.0], [-7.631, 3.816, 0.0], [0.0, 0.0, 40.32]], "symbols": "Al Al Ti Al Al Al Ti Al Al Al Ti Al Al Al Ti Al Al Al Ti Al Al Al Ti Al Al Al Ti Al Al Al Ti Al Al Al Ti Al Al Al Ti Al Al Al Ti Al Al Al Ti Al Al Al Ti Al Al Al Ti Al Al Al Ti Al Ni Sn Sn Ni Sn Sn Ni Ni Sn Sn Ni Sn Sn Ni Ni Sn Sn Ni Sn Sn Ni Ni Sn Sn Ni Sn Sn Ni Ni Sn Sn Ni Sn Sn Ni Ni Sn Sn Ni Sn Sn Ni Ni Sn Sn Ni Sn Sn Ni Ni Sn Sn Ni Sn Sn Ni Ni Sn Sn Ni Sn Sn Ni", "substrate_atoms": 60, "positions_from_the_learned_potential_A": [[-1.91, 7.63, 7.24], [0.0, 5.72, 7.24], [0.0, 7.63, 9.28], [-1.91, 5.72, 9.34], [-0.0, 5.72, 11.43], [-1.91, 7.63, 11.43], [-1.91, 5.72, 13.55], [-0.0, 7.64, 13.54], [-1.9, 7.64, 15.66], [-0.02, 5.74, 15.64], [-3.86, 3.86, 17.83], [-1.94, 5.84, 17.71], [-5.73, 3.82, 7.24], [-3.82, 1.91, 7.24], [-3.81, 3.81, 9.28], [-1.91, 9.54, 9.34], [-0.0, 9.54, 11.43], [-5.72, 3.82, 11.43], [-1.9, 9.54, 13.54], [-3.82, 3.82, 13.57], [-5.73, 3.81, 15.72], [-0.01, 9.54, 15.68], [-3.91, 7.62, 17.68], [-1.8, 9.39, 17.91], [1.91, 3.82, 7.24], [-3.82, 5.72, 7.24], [-3.81, 7.63, 9.28], [-5.72, 5.72, 9.34], [-3.82, 5.72, 11.43], [1.91, 3.82, 11.43], [-5.73, 5.72, 13.55], [-3.82, 7.63, 13.54], [1.88, 3.77, 15.64], [-3.83, 5.72, 15.66], [-3.79, 11.28, 17.82], [-5.82, 5.72, 17.91], [1.91, 7.63, 7.24], [-3.82, 9.54, 7.24], [-3.81, 11.45, 9.28], [1.91, 5.72, 9.34], [-3.82, 9.54, 11.43], [1.91, 7.63, 11.43], [1.9, 5.72, 13.54], [-7.63, 3.82, 13.55], [1.93, 7.66, 15.65], [-3.78, 9.52, 15.63], [-0.03, 3.93, 17.86], [1.91, 5.69, 17.47], [-1.91, 3.82, 7.24], [0.0, 1.91, 7.24], [0.0, 3.81, 9.28], [-1.91, 1.91, 9.34], [-0.0, 1.91, 11.43], [-1.91, 3.82, 11.43], [-1.91, 1.91, 13.55], [-0.0, 3.81, 13.54], [-1.91, 3.82, 15.69], [0.01, 1.9, 15.69], [0.16, 7.6, 17.81], [-1.9, 1.95, 17.68], [-4.25, 10.23, 32.98], [1.23, 7.83, 33.08], [-0.84, 5.01, 32.61], [1.34, 5.74, 31.55], [-4.05, 10.3, 30.53], [0.28, 7.51, 30.0], [-0.67, 5.07, 29.83], [-1.67, 6.86, 28.19], [2.42, 8.22, 28.08], [0.42, 5.43, 27.44], [2.62, 6.15, 26.49], [-1.53, 6.87, 25.55], [1.56, 7.9, 24.91], [0.57, 5.44, 24.8], [-0.4, 7.24, 23.14], [-1.36, 4.77, 23.08], [1.7, 5.82, 22.42], [-3.74, 10.46, 21.5], [-0.34, 7.15, 20.49], [-1.25, 0.71, 20.07], [1.86, 5.83, 19.8], [-1.71, 2.6, 32.98], [-3.86, 4.01, 33.08], [-2.11, 8.83, 32.61], [-3.75, 1.92, 31.55], [-1.51, 2.67, 30.53], [-4.8, 3.69, 30.0], [-1.95, 8.89, 29.83], [-2.95, 10.67, 28.19], [-2.66, 4.41, 28.08], [-0.85, 9.25, 27.44], [-2.46, 2.33, 26.49], [-2.8, 10.69, 25.55], [-3.53, 4.08, 24.91], [-0.7, 9.26, 24.8], [-5.51, 3.43, 23.1], [-2.65, 8.63, 23.07], [-3.48, 2.01, 22.33], [-1.17, 2.71, 21.59], [-5.47, 3.63, 20.29], [-2.2, 4.35, 20.04], [-3.53, 1.98, 19.65], [-2.98, 6.42, 32.98], [-5.13, 7.83, 33.08], [0.43, 1.2, 32.61], [-5.02, 5.74, 31.55], [-2.78, 6.49, 30.53], [1.55, 3.69, 30.0], [0.6, 1.25, 29.83], [-0.4, 3.04, 28.19], [-3.94, 8.22, 28.08], [-5.94, 5.43, 27.44], [-3.73, 6.15, 26.49], [-0.26, 3.05, 25.55], [-4.8, 7.9, 24.91], [-5.79, 5.44, 24.8], [0.9, 3.43, 23.13], [-0.11, 0.99, 23.09], [-4.68, 5.78, 22.41], [-2.46, 6.51, 21.61], [1.08, 3.44, 20.45], [-3.47, 8.4, 20.16], [-4.25, 5.92, 19.78]], "relaxed_positions_A": [[-1.91, 7.63, 7.24], [0.0, 5.72, 7.24], [0.0, 7.63, 9.28], [-1.91, 5.72, 9.34], [-0.0, 5.72, 11.43], [-1.91, 7.63, 11.43], [-1.9, 5.72, 13.55], [-0.0, 7.64, 13.54], [-1.9, 7.65, 15.65], [-0.03, 5.74, 15.65], [-3.85, 3.86, 17.83], [-1.95, 5.82, 17.7], [-5.73, 3.82, 7.24], [-3.82, 1.91, 7.24], [-3.81, 3.81, 9.28], [-1.91, 9.54, 9.34], [-0.0, 9.54, 11.43], [-5.72, 3.82, 11.43], [-1.91, 9.54, 13.55], [-3.82, 3.82, 13.57], [-5.72, 3.82, 15.71], [-0.01, 9.55, 15.67], [-3.89, 7.63, 17.72], [-1.79, 9.42, 17.9], [1.91, 3.82, 7.24], [-3.82, 5.72, 7.24], [-3.81, 7.63, 9.28], [-5.72, 5.72, 9.34], [-3.82, 5.72, 11.43], [1.91, 3.82, 11.43], [-5.73, 5.72, 13.55], [-3.82, 7.62, 13.55], [1.88, 3.77, 15.65], [-3.84, 5.72, 15.67], [-3.78, 11.29, 17.84], [-5.8, 5.71, 17.92], [1.91, 7.63, 7.24], [-3.82, 9.54, 7.24], [-3.81, 11.45, 9.28], [1.91, 5.72, 9.34], [-3.82, 9.54, 11.43], [1.91, 7.63, 11.43], [1.9, 5.72, 13.55], [-7.63, 3.82, 13.55], [1.92, 7.66, 15.65], [-3.77, 9.53, 15.65], [-0.05, 3.91, 17.92], [1.9, 5.69, 17.49], [-1.91, 3.82, 7.24], [0.0, 1.91, 7.24], [0.0, 3.81, 9.28], [-1.91, 1.91, 9.34], [-0.0, 1.91, 11.43], [-1.91, 3.82, 11.43], [-1.91, 1.91, 13.55], [-0.01, 3.81, 13.55], [-1.91, 3.82, 15.68], [0.01, 1.9, 15.69], [0.12, 7.61, 17.85], [-1.91, 1.93, 17.68], [-4.26, 10.22, 33.04], [1.23, 7.81, 33.14], [-0.84, 5.0, 32.67], [1.33, 5.73, 31.61], [-4.06, 10.29, 30.59], [0.28, 7.49, 30.06], [-0.68, 5.06, 29.9], [-1.68, 6.85, 28.26], [2.42, 8.21, 28.14], [0.42, 5.42, 27.51], [2.62, 6.14, 26.56], [-1.53, 6.86, 25.61], [1.56, 7.88, 24.97], [0.57, 5.43, 24.86], [-0.4, 7.23, 23.19], [-1.38, 4.75, 23.15], [1.7, 5.8, 22.45], [-3.71, 10.43, 21.56], [-0.31, 7.13, 20.53], [-1.16, 0.72, 20.1], [1.93, 5.83, 19.83], [-1.71, 2.59, 33.04], [-3.86, 4.0, 33.14], [-2.11, 8.81, 32.67], [-3.75, 1.91, 31.61], [-1.51, 2.66, 30.59], [-4.81, 3.68, 30.06], [-1.95, 8.87, 29.9], [-2.95, 10.66, 28.26], [-2.67, 4.39, 28.14], [-0.85, 9.23, 27.51], [-2.46, 2.32, 26.56], [-2.8, 10.67, 25.61], [-3.53, 4.07, 24.97], [-0.71, 9.24, 24.86], [-5.52, 3.41, 23.18], [-2.67, 8.6, 23.13], [-3.49, 2.0, 22.37], [-1.15, 2.71, 21.64], [-5.46, 3.61, 20.3], [-2.18, 4.38, 20.08], [-3.46, 1.98, 19.71], [-2.98, 6.4, 33.04], [-5.13, 7.81, 33.14], [0.43, 1.18, 32.67], [-5.03, 5.73, 31.61], [-2.78, 6.47, 30.59], [1.55, 3.68, 30.06], [0.6, 1.24, 29.9], [-0.4, 3.03, 28.26], [-3.94, 8.21, 28.14], [-5.94, 5.42, 27.51], [-3.74, 6.14, 26.56], [-0.26, 3.04, 25.61], [-4.8, 7.88, 24.97], [-5.79, 5.43, 24.86], [0.88, 3.41, 23.19], [-0.13, 0.96, 23.15], [-4.69, 5.76, 22.44], [-2.44, 6.49, 21.66], [1.09, 3.44, 20.5], [-3.39, 8.38, 20.18], [-4.28, 5.93, 19.84]], "largest_force_eV_per_A": 0.024}, "run_times": ["structure search with the learned potential PET-MAD and D3 (123 atoms): 174 s on 16 vCPUs (AMD EPYC).", "r²SCAN+rVV10 relaxation of a slab in our DFT code, 5 runs (60 to 123 atoms): 20 to 544 s each on 16 vCPUs (AMD EPYC, Intel Xeon).", "r²SCAN+rVV10 single point of a slab in our DFT code, 5 runs (60 to 123 atoms): 32 to 222 s each on 16 vCPUs (AMD EPYC, Intel Xeon)."]}